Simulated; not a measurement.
{"formula": "Fe3Ga4", "space_group": "C2/m", "property": "surface energy and work function", "of": {"face": "(1 1 0)", "termination": "half a plane of Fe, with half a plane of Fe at 0.10 Å and Ga at 0.28 Å beneath it as cut"}, "method": {"name": "r²SCAN on a slab", "program": "dft", "known_error": "In our r²SCAN tests on four faces of Fe and Ni, work functions were 0.25 to 1.0 eV too low, and Fe's mean surface energy matched measurement; other magnets' are untested."}, "notes": ["The slab was started in the crystal's magnetic order, and no other was tried at the face.", "The surface stress is rough: in our test on one face of a metal, it went from 0.8 to 1.9 N/m with the mesh and the thickness.", "The moments are sizes, for each element's outermost atoms, however deep those lie. Each is within a sphere whose radius is about 0.4 of its atom's shortest bond, so a change in that bond at the face changes the value by that alone.", "The cut isn't flat, but goes round some atoms.", "The slab is bare and stoichiometric. A learned potential (PET-OMat) chose its cut and starting positions, from which r²SCAN relaxed it. A reconstruction may have been missed, and no other thickness was tried.", "The remaining notes are on the crystal's structure and ground state.", "r²SCAN can give a metal moments that are too large, or that the real one lacks, and can choose the wrong order."], "caution": "Some of these results are doubtful; see the notes after them.", "structure": {"cell": {"a": 10.076, "b": 7.623, "c": 7.807, "beta": 106.39}, "sites": [["Fe", "2a", 0, 0, 0], ["Fe", "4i", 0.2213, 0, 0.6398], ["Fe", "4i", 0.4914, 0, 0.3056], ["Fe", "8j", 0.136, 0.2018, 0.8474], ["Ga", "4i", 0.0406, 0, 0.3477], ["Ga", "4i", 0.2665, 0, 0.081], ["Ga", "8j", 0.1086, 0.2965, 0.1513], ["Ga", "8j", 0.1467, 0.3159, 0.5466]], "relaxed_in": "r²SCAN", "starting_structure": "a measured one from the Crystallography Open Database", "slab": {"atoms": 84, "thickness_A": 12.0, "surface_cell": {"a": 6.32, "b": 15.47, "gamma": 100.4}}}, "values": {"surface_energy_J_per_m2": 1.52, "work_function_eV": 4.48, "tensile_surface_stress_averaged_over_directions_N_per_m": 1.7, "outer_atoms_move_out_from_slab_middle_A": {"Fe": -1.72}, "moment_within_spheres_of_topmost_atoms_μB": {"Fe": 2.79}, "their_moment_within_spheres_in_the_crystal_μB": {"Fe": 2.27}}, "ground_state": {"method": "r²SCAN", "program": "dft", "energy_above_hull_meV_per_atom": 0, "magnetic_order": "antiferromagnetic"}, "notes_on_the_results": {"notes": ["Relaxing forms new Fe–Ga bonds of 2.47 Å in place of severed ones.", "It moves Ga atoms by up to 2.1 Å, so the values are of a face that has rearranged, and may no longer end as it was cut.", "The cut breaks 31.2 Fe–Ga (2.44 to 2.64 Å), 22.9 Ga–Ga (2.59 to 3.12 Å) and 8.3 Fe–Fe (2.72 to 2.90 Å) bonds per nm², for the two new faces together."]}, "run_times": {"this_property": ["The learned potential PET-OMat, first guess at the structure, which DFT may not use (42 atoms): 8 s on 4 vCPUs (Intel Xeon).", "The learned potential PET-OMat, screening and relaxations of candidate slabs, 3 runs (at most 96 atoms): from 66 s (1 face) to 1.7 min (3 faces) on 16 vCPUs (AMD EPYC), summing to 4.1 min.", "r²SCAN relaxation in a fixed cell, 2 runs (spin-polarised, cell with vacuum, 6 steps): 2.4 min (42 atoms, 36 k-points) and 5.8 min (84 atoms, 18 k-points) on 16 vCPUs (AMD EPYC).", "r²SCAN relaxation in a fixed cell, 2 runs (84 atoms, 18 k-points, spin-polarised, cell with vacuum): 4.0 min (7 steps) and 11 min (9 steps) on 32 vCPUs (AMD EPYC).", "r²SCAN single point, 5 runs (spin-polarised): from 2.4 min (42 atoms, 405 k-points) to 5.4 min (84 atoms, 36 k-points, cell with vacuum) on 16 vCPUs (AMD EPYC), summing to 18 min.", "r²SCAN single point, 2 runs (84 atoms, 36 k-points, spin-polarised, cell with vacuum): 5.9 to 6.3 min each on 32 vCPUs (AMD EPYC).", "Together these used 23 vCPU-hours.", "These runs were for 4 cuts of its faces together."]}}